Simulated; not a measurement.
{"formula": "Li3In3RhO8", "space_group": "R-3m", "property": "magnetocrystalline anisotropy and orbital moments", "method": {"name": "r²SCAN with spin–orbit coupling", "program": "dft", "known_error": "Our tests hardly cover such a crystal, and so don't give its error."}, "notes": ["With 4d and 5d ions we have set three insulators against measurements, whose sizes are uncertain by a factor of two or three. For SrRu₂O₆ and NaOsO₃ r²SCAN gave the measured easy axis, but a smaller size, by up to about five times, or fifteen with canting left out. For (NH₄)₂ReF₆, with rubidium standing in for its ammonium, it gave about twice the size that a powder's susceptibility suggests, and the other sign.", "The finest k-mesh has 343 points, with a smearing of 0.05 eV.", "The anisotropy is for 0 K, and includes the dipolar energy.", "An element's sites are numbered as they come in the structure.", "The remaining notes are on the crystal's structure and ground state.", "r²SCAN can choose the wrong magnetic order, or give one to a crystal that really has none."], "caution": "Some of these results are doubtful; see the notes after them.", "structure": {"cell": {"a": 6.332, "c": 14.633}, "sites": [["Li", "9d", 0.5, 0, 0.5], ["In", "9e", 0.5, 0, 0], ["Rh", "3a", 0, 0, 0], ["O", "6c", 0, 0, 0.2541], ["O", "18h", 0.1533, 0.8467, 0.0753]], "relaxed_in": "r²SCAN", "starting_structure": "a calculated one from the Alexandria database"}, "values": {"anisotropy_constant_MJ_per_m3": -3.28, "anisotropy_energy_meV_per_magnetic_atom": -3.5, "easy_plane_at_right_angles_to": "c", "direction_is_clear_of_the_known_error": null, "spin_magnetisation_T": 0.07}, "ground_state": {"method": "r²SCAN", "program": "dft", "energy_above_hull_meV_per_atom": 63, "magnetic_order": "ferromagnetic"}, "notes_on_the_results": {"notes": ["These values may be far off, even in sign, since it is an insulator whose Rh has 3 of one spin's d orbitals, and 2 of the other's, over 80% full.", "The anisotropy is from self-consistent runs with spin–orbit coupling, since second variation fails for it. In r²SCAN, without the coupling, the spin moments within atomic spheres are Rh 0.58, O2 0.03 μB. Without spin–orbit coupling, and on a rough k-mesh, the gap is about 0.3 eV. With the coupling, the narrowest in the self-consistent runs is 0.21 eV.", "The spins come out lying in the plane at right angles to c. Along c they cost 3.46 meV per magnetic atom more, so K = −3.28 MJ/m³.", "No orbital moments are given, since they come from second variation, which fails for this crystal.", "The anisotropy field 2|K|/M would be 119.7 T, but no field, magnetic hardness or energy product is given as a value where μ₀M is under 0.2 T.", "The remaining notes are on the crystal's structure and ground state.", "Without a U, the gap in r²SCAN of a compound with moments on an open d shell can be several times too narrow.", "The ground state leaves out spin–orbit coupling, which is strong on Rh, and can change or remove the moments, and with them the order and any gap."]}, "run_times": {"this_property": ["r²SCAN single point with force-theorem magnetic anisotropy, stopped by an error (15 atoms, 108 k-points, spin-polarised): 18 s on 16 vCPUs (Intel Xeon).", "r²SCAN single point (15 atoms, 108 k-points, spin-polarised): 25 s on 4 vCPUs (Intel Xeon).", "pymatgen, Ewald sums of magnetic dipoles: 1 s on 4 vCPUs (AMD EPYC).", "r²SCAN+SOC single point, 4 runs (15 atoms): from 35 s (108 k-points) to 8.7 min (7×7×7 k-mesh) on 16 vCPUs (Intel Xeon), summing to 13 min.", "Together these used 3.7 vCPU-hours."]}}